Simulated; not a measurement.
{"series": "Interstitial Mo at the dislocations of Si", "what_changes": "the dislocation", "about": "These values are gathered from the members' own records, and the series may have further members that aren't given here. A pair of members is compared in the methods that have both. The methods disagree on it if two put it in opposite orders, each by more than any stated margin, and it's otherwise too close to tell if one is within that margin. Signs are counted likewise. A percentage is null where the mean size is within the margin. Agreement between methods doesn't show that they're right.", "quantities": [{"quantity": "the binding energy at the best place found, with the Fermi level at mid-gap unless a note says otherwise, in eV (positive for attraction)", "methods_and_checks": ["Plane-wave PAW DFT, on periodic arrays of dislocations 1 to 4 nm apart. r²SCAN relaxed the structures, and the other methods are single points. This kind of calculation missed its small check against measurements. In Si, r²SCAN binds neutral O 44% and neutral B 90% more strongly than measured, and neutral Au 53% more weakly, though measurements average over sites. A weaker check of sites, mostly against images of nitride alloys, passed with 9 of 10: in eight cases in GaN, AlN and diamond (four from one experiment) r²SCAN puts the solute on the observed side of the core, as its size alone would, and in GaN it picks the dislocation that gathers more Al, but not the one that gathers more Mg. Binding energies in other hosts, and the charge levels, are unchecked."], "members": [{"member": "30° Shockley partial", "r²SCAN": 0.09, "HSE06": 0.08, "dielectric-dependent r²SCAN hybrid": 0.08}, {"member": "90° Shockley partial (double period)", "r²SCAN": 0.39, "HSE06": 0.37, "dielectric-dependent r²SCAN hybrid": 0.37}, {"member": "90° Shockley partial (single period)", "note": "Its record lists doubts.", "r²SCAN": 0.58, "HSE06": 0.63, "dielectric-dependent r²SCAN hybrid": 0.6}, {"member": "Frank partial of interstitial type", "r²SCAN": 0.76, "HSE06": 0.86, "dielectric-dependent r²SCAN hybrid": 0.77}, {"member": "Frank partial of vacancy type", "r²SCAN": 1.13, "HSE06": 1.14, "dielectric-dependent r²SCAN hybrid": 1.13}, {"member": "perfect 60° dislocation (glide set)", "note": "In r²SCAN the clean cell would itself take up charge at that Fermi level, so the neutral line isn't the true reference there.", "r²SCAN": 0.39, "HSE06": 0.37, "dielectric-dependent r²SCAN hybrid": 0.37}, {"member": "perfect screw dislocation (glide set)", "r²SCAN": 0.7, "HSE06": 0.73, "dielectric-dependent r²SCAN hybrid": 0.71}], "agreement": {"margin": 0.03, "all methods": {"on_each_member's_sign": {"agree": 7, "disagree": 0}, "on_each_pair's_order": {"agree": 20, "disagree": 0, "too_close_to_tell": 1}}, "HSE06 against r²SCAN": {"on_each_member's_sign": {"agree": 7, "disagree": 0}, "on_each_pair's_order": {"agree": 20, "disagree": 0, "too_close_to_tell": 1}, "mean_difference": 0.02, "mean_absolute_difference_as_percent_of_the_mean_size": 5.9, "mean_absolute_difference_in_changes_between_members_as_percent_of_their_mean_size": 12.9}, "dielectric-dependent r²SCAN hybrid against r²SCAN": {"on_each_member's_sign": {"agree": 7, "disagree": 0}, "on_each_pair's_order": {"agree": 20, "disagree": 0, "too_close_to_tell": 1}, "mean_difference": -0.00143, "mean_absolute_difference_as_percent_of_the_mean_size": 2.2, "mean_absolute_difference_in_changes_between_members_as_percent_of_their_mean_size": 4.8}}}]}